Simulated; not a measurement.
{"formula": "CaAu", "space_group": "Cmcm", "property": "surface energy and work function", "of": {"face": "(1 1 0)", "termination": "Au, with Ca at 1.05 Å beneath it as cut"}, "method": {"name": "r²SCAN on a slab", "program": "dft", "known_error": "In our r²SCAN tests, work functions were 0.2 eV too low on average and up to 0.7 (37 faces of 16 crystals), and five elements' mean surface energies within 21% of measurement; compounds' are untested."}, "notes": ["The surface stress is rough: in our test on one face of a metal, it went from 0.8 to 1.9 N/m with the mesh and the thickness.", "The cut breaks 22.3 Ca–Au (3.11 to 3.15 Å) and 7.4 Au–Au (2.90 Å) bonds per nm², for the two new faces together.", "The slab is bare and stoichiometric. A learned potential (PET-OMat) chose its cut and starting positions, from which r²SCAN relaxed it. A reconstruction may have been missed, and no other thickness was tried.", "The values leave out spin–orbit coupling."], "structure": {"cell": {"a": 3.99, "b": 11.037, "c": 4.58}, "sites": [["Ca", "4c", 0, 0.14, 0.25], ["Au", "4c", 0, 0.4197, 0.25]], "relaxed_in": "r²SCAN", "starting_structure": "a calculated one from the Materials Project", "slab": {"atoms": 16, "thickness_A": 15.0, "surface_cell": {"a": 4.58, "b": 5.87, "gamma": 90.0}}}, "values": {"surface_energy_J_per_m2": 0.86, "work_function_eV": 3.46, "tensile_surface_stress_averaged_over_directions_N_per_m": 0.5, "outer_atoms_move_out_from_slab_middle_A": {"Au": -0.25}}, "ground_state": {"method": "r²SCAN", "program": "dft", "energy_above_hull_meV_per_atom": 0, "magnetic_order": "none"}, "notes_on_the_results": {"notes": ["Another cut of this face gives 0.81 J/m²."]}, "run_times": {"this_property": ["The learned potential PET-OMat, first guess at the structure, which DFT may not use (4 atoms): 10 s on 4 vCPUs (Intel Xeon).", "The learned potential PET-OMat, screening and relaxations of candidate slabs, 3 runs (at most 112 atoms): from 19 s (1 face) to 75 s (13 faces) on 16 vCPUs, summing to 1.9 min.", "r²SCAN relaxation in a fixed cell (12 atoms, 80 k-points, cell with vacuum, 4 steps): 65 s on 4 vCPUs (Intel Xeon Platinum 8488C).", "r²SCAN single point (12 atoms, 168 k-points, cell with vacuum): 11 s on 16 vCPUs (AMD EPYC).", "r²SCAN single point (4 atoms, 2,016 k-points): 56 s on 4 vCPUs (Intel Xeon Platinum 8488C).", "r²SCAN relaxation in a fixed cell, 3 runs (cell with vacuum, 4 steps): from 19 s (12 atoms, 100 k-points) to 24 s (16 atoms, 56 k-points) on 16 vCPUs (AMD EPYC), summing to 65 s.", "r²SCAN single point, 3 runs (cell with vacuum): from 22 s (12 atoms, 196 k-points) to 35 s (16 atoms, 120 k-points) on 16 vCPUs (AMD EPYC), summing to 88 s.", "r²SCAN single point, 2 runs (4 atoms): 29 s (2,940 k-points) and 39 s (2,160 k-points) on 4 vCPUs (AMD EPYC).", "Together these used 88 vCPU-minutes.", "These runs were for 4 cuts of its faces together."]}}